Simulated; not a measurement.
{"formula": "CdMoTeO6", "space_group": "P-42_1m", "property": "point defect", "of": {"defect": "interstitial H"}, "method": {"name": "HSE06 supercell at one k-point, with the atoms held where r²SCAN+rVV10 left them after a search in PBEsol, and corrected for its size", "program": "VASP 6.6.1, with our DFT code for the band gap and the permittivities, and pydefect 0.10.1 for the correction"}, "notes": ["Charges from +1 to −1 were calculated, in a supercell of 72 atoms whose images lie 10.5 Å apart. There, at one mean-value k-point, away from Γ, VASP relaxed eleven defect structures with PBEsol, and then, with r²SCAN+rVV10, the best at each charge that the defect held. A relaxation stops, often at its first step in the second functional, once it is predicted to gain under 4 meV more in the first or 8 meV in the second, and that gain is counted. One that runs out of steps may have up to 50 meV left. The size correction (after Kumagai and Oba) uses a static permittivity of 8 to 31 by axis.", "Only its likeliest places were calculated, so a lower one may have been missed. Only the nearest neighbours are listed, so longer bonds may be left out.", "In such a compound of Mo, HSE06's gap may be too wide as well as too narrow, and the levels' depths err with it.", "The remaining notes are on the crystal's structure and ground state.", "In a wide-gap oxide of Ti, V, Nb, Ta, Mo or W, the gap in r²SCAN+rVV10 is typically 0 to 15% below the measured edge of absorption, by our tests."], "structure": {"cell": {"a": 5.261, "c": 8.991}, "sites": [["Cd", "2a", 0, 0, 0], ["Mo", "2c", 0, 0.5, 0.3155], ["Te", "2c", 0, 0.5, 0.7383], ["O", "4e", 0.1821, 0.6821, 0.4321], ["O", "4e", 0.2823, 0.7823, 0.7869], ["O", "4e", 0.306, 0.806, 0.1258]], "relaxed_in": "r²SCAN+rVV10", "starting_structure": "a measured one from the Crystallography Open Database"}, "values": {"host_band_gap_eV": 4.32, "stable_charges": [1, 0], "transition_levels": [{"charges": "+1/0", "above_valence_band_eV": 2.93, "below_conduction_band_eV": 1.39}]}, "ground_state": {"method": "r²SCAN+rVV10", "program": "our DFT code", "energy_above_hull_meV_per_atom": 9, "magnetic_order": "none"}, "notes_on_the_results": {"notes": ["VASP then ran HSE06 on three of the defect's structures and on the perfect cell, with the atoms held. Those are the states that were stable in r²SCAN or might become so, and the hybrid hasn't tested any other charge. The valence-band top is the perfect cell's highest level, moved by r²SCAN's step from its k-point to the true top, and the gap of 4.3 eV is HSE06's by our DFT code. These values leave out spin–orbit coupling, which narrows the ground state's gap by 0.03 eV.", "As the Fermi level rises through the gap, the defect's charge goes from +1 to 0. (+1/0) lies 2.93 eV above the valence-band top and 1.39 eV below the conduction-band bottom. No negative state was found to be stable in the gap (though the crossing (0/−1) lies only 0.34 eV inside the conduction band).", "Counting from the valence-band top, the study from r²SCAN+rVV10's energies, in the same gap, has (+1/0) at 3.06 eV; (0/−1) at 4.32 eV.", "At a charge of +1, it has 1 O at 1.01 Å. At a charge of 0, with one unpaired electron and 85% of the atoms' spin on one Mo, it has 1 O at 0.99 Å."], "on_the_method": {"known_error": "This sort of defect wasn't checked systematically, but donors' levels deeper than 0.1 eV were 0.3 eV from measured ones on average, and anion vacancies' 0.5 eV."}}, "run_times": {"this_property": ["Our DFT code, r²SCAN single point, 2 runs (18 atoms): 18 s (36 k-points) and 24 s (150 k-points) on 4 vCPUs (AMD EPYC).", "Our DFT code, r²SCAN single point with band energies, 3 runs (18 atoms, 36 k-points): from 20 s (bands at 29 k-points) to 32 s (bands at 45 k-points) on 4 vCPUs (AMD EPYC), summing to 72 s.", "Our DFT code, HSE06 single point with band energies (18 atoms, 32 k-points, bands at 3 k-points): 69 s on 16 vCPUs (AMD EPYC).", "Our DFT code, r²SCAN single point with band energies (18 atoms, 72 k-points, bands at 4 k-points): 15 s on 4 vCPUs (AMD EPYC).", "Our DFT code, r²SCAN DFPT Γ-point phonons, permittivity and Born charges with their ground state (18 atoms, 36 k-points, further k-points of its own for the field's response): 37 s on 16 vCPUs (AMD EPYC).", "pydefect, finite-size charge corrections, 13 runs: 2 to 3 s each on 4 vCPUs, summing to 34 s.", "Its runs, timed or not, include those on the perfect crystal, and the semilocal search for the defect's structures."]}}